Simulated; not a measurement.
{"formula": "V6AlP", "space_group": "Pm-3", "property": "magnetic ordering temperature, exchange couplings and magnons", "method": {"name": "r²SCAN linear response, with a classical Monte Carlo", "program": "The DFT code and UppASD 6.0.2"}, "notes": ["The spins are turned slightly, with all the electrons free to relax, and the energy is mapped on E = −Σ J e·e over pairs of unit vectors, so a positive J favours parallel spins.", "The Curie–Weiss temperature is much rougher than an ordering temperature, and can have the wrong sign where couplings compete.", "A coupling's neighbours are the number of such pairs that an atom of its first site has, on average."], "caution": "Some of these results are doubtful; see the notes after them.", "structure": {"cell": {"a": 4.692}, "sites": [["V", "6f", 0.2587, 0, 0.5], ["Al", "1a", 0, 0, 0], ["P", "1b", 0.5, 0.5, 0.5]], "relaxed_in": "r²SCAN", "starting_structure": "a calculated one, made by putting other elements into a structure from the Materials Project or the Crystallography Open Database and relaxing it with the learned potential PET-OMat"}, "values": {"curie_temperature_K": 11, "mean_field_temperature_K": 18, "curie_weiss_temperature_K": 18, "model_keeps_the_order": true, "magnon_bandwidth_meV": 84, "spin_wave_stiffness_meV_Å2": 600, "exchange_stiffness_pJ_per_m": 2.9, "mean_spins_with_what_they_induce_μB": {"V": 0.21}, "chief_couplings": [{"pair": "V–V", "distance_Å": 2.26, "neighbours": 1, "J_meV": -1.64}, {"pair": "V–V", "distance_Å": 2.43, "neighbours": 1, "J_meV": -0.81}, {"pair": "V–V", "distance_Å": 2.87, "neighbours": 8, "J_meV": -0.34}, {"pair": "V–V", "distance_Å": 4.43, "neighbours": 8, "J_meV": 0.13}, {"pair": "V–V", "distance_Å": 4.69, "neighbours": 2, "J_meV": 0.48}, {"pair": "V–V", "distance_Å": 4.69, "neighbours": 4, "J_meV": 0.03}, {"pair": "V–V", "distance_Å": 5.28, "neighbours": 2, "J_meV": 0.26}, {"pair": "V–V", "distance_Å": 5.28, "neighbours": 2, "J_meV": 0.13}, {"pair": "V–V", "distance_Å": 5.5, "neighbours": 8, "J_meV": 0.12}]}, "ground_state": {"method": "r²SCAN", "program": "dft", "energy_above_hull_meV_per_atom": 74, "magnetic_order": "ferromagnetic", "kind_of_order_is_decided_in_this_method": false}, "notes_on_the_results": {"notes": ["No d or f shell in it has a moment of over 0.25 μB, so the model takes the atoms with the largest moments for its spins. Such moments needn't act as rigid spins, so its temperatures may be far off.", "In this calculation it is a metal.", "All of one atom's couplings add up to: V +4.53 meV. The model fades them out between 12 and 24 Å, and each sum is of the faded ones, though the chief couplings are given whole. Couplings that aren't listed change these sums markedly.", "In the model this order is stable against every small turn, so no spiral, canting or other order lies lower.", "Moments this small change their size as they turn, which the model leaves out, so the temperatures may be wrong by a factor of two or more. Couplings that oppose this order cancel 58% of those that favour it. The Monte Carlo's figure is sensitive to errors in that share.", "The magnons are from linear spin-wave theory without anisotropy. The higher magnons would be broadened by the electrons' spin flips. The model holds these small moments at a fixed size, so its magnons may be far off.", "The response is on a k-mesh of 864 points, with a smearing of 0.1 eV.", "A metal's distant couplings converge slowly. In our test on 142 metals of up to 16 atoms, by the force theorem, a k-mesh 1.5 times as fine, with the couplings faded out by 36 Å, changed the mean-field temperature by a median 1%. It changed those stiffnesses and magnon speeds that we would give as values by a median 3%, and one in ten by over 14%, and it reversed the order's stability against small turns in 9 of the metals.", "The remaining notes are on the crystal's structure and ground state.", "The magnetic order is undecided, since the lowest states are too close to rank with confidence. DFT often gives a metal weak moments that the real one lacks, so this one's may not be real."]}, "run_times": {"this_property": ["r²SCAN single point (8 atoms, 128 k-points, spin-polarised, light settings): 6 s on 4 vCPUs (AMD EPYC).", "r²SCAN single point with exchange couplings (8 atoms, 864 k-points, spin-polarised): 15 min on 8 vCPUs (Intel Xeon).", "UppASD, classical Heisenberg Monte Carlo temperature scan with the model's ground state and spin waves (6 spins and 10,236 couplings per cell, supercells of some thousands of spins): 7.0 min on 4 vCPUs (AMD EPYC).", "Together these used 2.4 vCPU-hours."]}}